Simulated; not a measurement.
{"formula": "Th3PuN6", "space_group": "P-1", "property": "effective masses", "method": {"name": "r²SCAN without spin–orbit coupling or phonons, as the bare bands' conductivity masses, averaged over each edge's carriers at 300 K", "program": "The DFT code and BoltzTraP2 26.3.1"}, "notes": ["A carrier's mass is the harmonic mean over directions.", "The distance to the next band is the least at one k-point, among the states within 0.1 eV of the edge.", "The moments are held in their order, which a real crystal may have lost at 300 K. Another order, even of nearly the same energy, can halve or double a heavy mass.", "Values are capped at 50 mₑ. A heavier mass is only rough, and the interpolation's noise can make it far too light.", "In reality an actinide's 5f bands are much changed by spin–orbit coupling and by correlation, which are left out, so the figures for any edge that is made of them are only a rough guide.", "The remaining notes are on the crystal's structure and ground state.", "A partly filled 5f shell has several states in r²SCAN, and a calculation can end in one that is up to 0.1 eV per atom above the lowest, with another gap and another ranking of the magnetic orders. An order of the 5f electrons can distort a crystal far more here than it really does: in our tests it strained a cubic one by 3.5%.", "r²SCAN puts the filled 5f levels of plutonium too high and the empty ones too low, so the real gap may be much wider than r²SCAN's.", "With spin–orbit coupling a gap in r²SCAN is usually too narrow, so it needn't be nearer the real one than the gap without.", "r²SCAN can choose the wrong magnetic order, or give one to a crystal that really has none."], "caution": "Some of these results are doubtful; see the notes after them.", "structure": {"cell": {"a": 6.928, "b": 7.005, "c": 7.053, "alpha": 91.99, "beta": 91.51, "gamma": 92.37}, "sites": [["Th", "2i", 0.0562, 0.7552, 0.5634], ["Th", "2i", 0.2481, 0.4415, 0.946], ["Th", "2i", 0.438, 0.9417, 0.2501], ["Pu", "1a", 0, 0, 0], ["Pu", "1h", 0.5, 0.5, 0.5], ["N", "2i", 0.0328, 0.6971, 0.8998], ["N", "2i", 0.0919, 0.9646, 0.302], ["N", "2i", 0.2136, 0.4436, 0.5753], ["N", "2i", 0.2899, 0.0874, 0.9667], ["N", "2i", 0.4143, 0.802, 0.5574], ["N", "2i", 0.4419, 0.5895, 0.1943]], "relaxed_in": "r²SCAN", "starting_structure": "a calculated one from the Alexandria database"}, "values": {"electron_mass_mₑ": "over 50", "electron_masses_by_direction_mₑ": {"at 4° from [1−10]": 48, "at 5° from [11−1]": "over 50", "at 14° from [111]": "over 50"}, "electron_density_of_states_mass_mₑ": 15, "effective_density_of_conduction_states_at_300_K_per_cm3": 1.5e+21, "distance_to_the_next_conduction_band_of_its_spin_eV": 0.11, "hole_mass_mₑ": 8.6, "hole_masses_by_direction_mₑ": {"at 16° from [11−1]": 5.1, "at 23° from [101]": 9.1, "at 12° from [1−10]": 22}, "hole_density_of_states_mass_mₑ": 6.3, "effective_density_of_valence_states_at_300_K_per_cm3": 4e+20, "distance_to_the_next_valence_band_of_its_spin_eV": 0.01}, "ground_state": {"method": "r²SCAN", "program": "dft", "energy_above_hull_meV_per_atom": 11, "magnetic_order": "antiferromagnetic", "kind_of_order_is_decided_in_this_method": false}, "notes_on_the_results": {"notes": ["Electrons: 48.5 mₑ at 4° from [1−10], 100 at 5° from [11−1] and 730 at 14° from [111], with a harmonic mean of 95. Their density-of-states mass, with all bands and valleys, is 15.2 mₑ. At the edge's own wavevector, the next band of its spin lies 0.15 eV higher. Among the states within 0.1 eV of the edge, that vertical distance falls to about 0.11 eV.", "The gap of these bands, 0.85 eV, is well under HSE06's, 1.96, so their edges may be other states than the real ones, or have other shapes.", "The magnetic cell is twice as large as the crystal's primitive cell. That folds the bands, so the next band can be the same one, brought from another wavevector.", "The remaining notes are on the crystal's structure and ground state.", "The crystal's relaxation began in space group R-3 with 20 atoms in the primitive cell, and didn't keep that symmetry.", "The ground state's moments on plutonium are the spins alone, without the orbital moments that spin–orbit coupling brings. The real moments on plutonium, and their order, may be quite different, or they may vanish.", "The magnetic order is undecided, since the lowest states are too close to rank with confidence.", "The ground state's band edges weren't searched for again with spin–orbit coupling, so its gap with that may be too wide."], "on_the_method": {"known_error": "We have no test on magnets or on bands as narrow as its electrons' and holes', whose masses depend strongly on the functional, and whose real carriers often hop as small polarons."}}, "run_times": {"this_property": ["r²SCAN single point with band energies, 7 runs (40 atoms, 64 k-points, spin-polarised): from 4.7 min (bands at 103 k-points) to 20 min (bands at 160 k-points) on 16 vCPUs, summing to 96 min.", "BoltzTraP2, band interpolation and Boltzmann transport (40 atoms, 22 bands, 364 irreducible k-points): 11 s on 4 vCPUs (AMD EPYC).", "Together these used 26 vCPU-hours."]}}